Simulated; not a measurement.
{"formula": "PbF2", "space_group": "Fm-3m", "property": "the elastic constants, and the bulk, shear and Young's moduli, in HSE06+D3", "method": {"name": "small strains in HSE06, starting from the crystal as relaxed in HSE06+D3", "program": "dft", "run_in": "HSE06+D3", "as_run": ["The DFT code strained the relaxed crystal in HSE06+D3. Its stresses are corrected for a coarse k-mesh by runs of r²SCAN+rVV10."], "in_general": "The crystal is relaxed in HSE06, with D3 dispersion if its ground state is in HSE06+D3 or has layers, chains or molecules, and strained slightly along each independent direction, in its magnetic order. Each cell's atoms are relaxed on a coarse k-mesh, and r²SCAN's change of stress on a fine one corrects for that, except in magnetic, correlated or nearly gapless insulators. The moduli are Hill's means at 0 K. The DFT code relaxes the crystal and each strained cell's atoms, and gives the stresses. Our own scripts combine them and fit the constants."}, "notes": ["The DFT code strained the relaxed crystal in HSE06+D3. Its stresses are corrected for a coarse k-mesh by runs of r²SCAN+rVV10."], "structure": {"cell": {"a": 5.905}, "sites": [["Pb", "4a", 0, 0, 0], ["F", "8c", 0.25, 0.25, 0.25]], "relaxed_in": "HSE06+D3", "starting_structure": "a measured one from the Crystallography Open Database"}, "values": {"bulk_modulus_in_HSE06+D3_in_GPa": 76, "shear_modulus_in_HSE06+D3_in_GPa": 25, "Young's_modulus_in_HSE06+D3_in_GPa": 68}, "notes_on_the_results": {"notes": ["Elastic constants in GPa (atoms relaxed under strains of about 1%): C₁₁ = 113, C₁₂ = 57.5, C₄₄ = 23.5.", "A polycrystal, by Hill's mean: bulk modulus 76.1 GPa, shear modulus 25.2 GPa, Young's modulus 68.0 GPa, Poisson's ratio 0.35.", "Held at the hybrid's lattice and not its own, and with its atoms relaxed, r²SCAN+rVV10 gives a bulk modulus of 78.5 GPa and a shear modulus of 24.6 GPa."]}, "run_times": {"this_calculation": ["r²SCAN+rVV10 relaxation in a fixed cell for the elastic constants, 3 runs (3 atoms, 7×7×7 k-mesh): from 3 s (1 step) to 11 s (3 steps) on 4 vCPUs (Intel Xeon), summing to 25 s.", "HSE06+D3 relaxation in a fixed cell for the elastic constants, 2 runs (3 atoms, 4×4×4 k-mesh, 3 steps): 8 s each on 16 vCPUs (Intel Xeon).", "r²SCAN+rVV10 single point for the elastic constants, 4 runs (3 atoms): from 3 s (4×4×4 k-mesh) to 4 s (7×7×7 k-mesh) on 4 vCPUs (Intel Xeon), summing to 14 s.", "Together these used 6.9 vCPU-minutes."]}}